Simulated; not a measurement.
{"material": "Cr(110) on Si₃N₄(10−10) (β-silicon nitride structure)", "family": "metal films on covalent crystals", "design": {"metal": "Cr(110)", "substrate": "Si3N4(10-10)"}, "interface": "Cr(110) on Si₃N₄(10−10) (β-silicon nitride structure)", "metal_structure": "bcc", "model": "A clean film on a clean face, at 0 K. It is strained to a common cell with at least six of its atoms to a layer, and never to a smaller one or a multiple of that, even where the two lattices match, so it usually meets the face at many different sites. The work of adhesion is the work to part them, or twice the metal's surface energy if that is less. The contact angle follows from it by the Young–Dupré equation.", "method": "r²SCAN+rVV10 with PAW at 450 eV, in our DFT code. The learned potential PET-MAD searched for the face's reconstruction and the film's placing, and DFT relaxed the lowest that it found, with the ceramic's lower half held and the film's outer layers rigid. There is no dipole correction. Each material's crystal and surface energy, and an insulator's band edges, were calculated once beforehand, and aren't among this design's timed runs.", "check_against_measurements": {"summary": "This method failed its check. The work of adhesion was compared with published wetting, mostly read at second hand. Nearly all is of liquid drops, whose works were divided by 0.78, the median ratio of the liquids' measured tensions to the calculated surface energies. On 27 pairs, changes were 0.65 J/m² off, where 0.45 was allowed and predicting none gives 0.61, and the values were 0.7 J/m² too high on average, perhaps because the measured faces were oxidised. Changes of metal on one crystal were 0.44 off, against 0.70, and changes of crystal 0.92, against 0.36. The angle was not scored, and the height and the barrier are unchecked. Only six of the listed crystals were compared, and no film of Sb, Bi or a compound.", "properties": {}}, "warnings": ["This method makes chromium far too magnetic, with 2.4 to 2.8 μB inside test films and a lattice constant of 2.945 Å in our DFT code, and 2.7 μB and 2.950 Å for the crystal in VASP, against a measured 0.62 μB and 2.884 Å (as quoted by Harris-Lee et al. 2021, arXiv:2103.02532). Held nonmagnetic, in cells of other strains, its surface energy was a quarter higher, and its work to part about 0.1 J/m² higher on three oxides and 1.0 higher on one nitride. So its values needn't be real chromium's.", "The pair was screened for reactions by a potential with no spin, which can miss this metal's."], "work_of_adhesion_J_per_m2": 3.32, "work_to_part_J_per_m2": 3.32, "work_to_part_before_sides_relax_J_per_m2": 4.78, "work_to_part_by_PET_MAD_J_per_m2": 3.55, "contact_angle_degrees": 87, "metal_surface_energy_J_per_m2": 3.13, "ceramic_surface_energy_mean_of_both_faces_J_per_m2": 2.86, "first_layer_above_highest_ceramic_atom_angstrom": 1.88, "first_layer_to_nearest_ceramic_atom": {"Cr–Si": {"least_angstrom": 2.38, "mean_angstrom": 2.77}, "Cr–N": {"least_angstrom": 1.97, "mean_angstrom": 2.46}}, "in_the_top_angstrom_of_a_cell_of_the_bare_face": "3 N and 3 Si", "area_angstrom2": 110.3, "film_principal_strains": [0.0528, -0.0512], "angle_as_laid_between_film_shortest_in_plane_bond_and_face_shortest_repeat_degrees": 0.0, "k_mesh": [4, 2, 1], "electron_barrier_with_HSE06_edges_eV": 3.27, "ceramic_HSE06_gap_on_its_mesh_eV": 5.77, "barrier_range_over_the_middle_atoms_eV": 0.83, "barrier_definition": "The bulk's HSE06 conduction edge, lined up on the electrostatic potential at the slab's middle atoms, less the slab's r²SCAN+rVV10 Fermi level. The range is the span of those atoms' line-ups. That span is between single sites of a thin, relaxed slab, and isn't the mean's error. In 173 test designs the innermost atoms alone moved the mean by at most about 0.25 eV.", "bulk_HSE06_and_r2SCAN_edges_seconds_on_16_CPUs": 40, "structure_relaxed_by_PET_MAD": {"cell_angstrom": [[-7.595, 0.0, 0.0], [0.0, -14.52, 0.0], [0.0, 0.0, 30.111]], "elements": ["Si", "Si", "Si", "Si", "Si", "N", "N", "N", "N", "N", "N", "N", "N", "N", "N", "N", "N", "N", "N", "N", "Si", "Si", "Si", "Si", "Si", "Si", "Si", "Si", "Si", "Si", "N", "N", "N", "N", "N", "N", "N", "N", "N", "N", "Si", "Si", "Si", "Si", "Si", "Si", "Si", "Si", "Si", "Si", "N", "N", "N", "N", "N", "N", "N", "N", "N", "N", "N", "N", "N", "N", "N", "Si", "Si", "Si", "Si", "Si", "Si", "Si", "Si", "Si", "Si", "N", "N", "N", "N", "N", "N", "N", "N", "N", "N", "N", "N", "N", "N", "N", "Si", "Si", "Si", "Si", "Si", "Si", "Si", "Si", "Si", "Si", "N", "N", "N", "N", "N", "N", "N", "N", "N", "N", "Si", "Si", "Si", "Si", "Si", "Si", "Si", "Si", "Si", "Si", "N", "N", "N", "N", "N", "N", "N", "N", "N", "N", "N", "N", "N", "N", "N", "Si", "Si", "Si", "Si", "Si", "Cr", "Cr", "Cr", "Cr", "Cr", "Cr", "Cr", "Cr", "Cr", "Cr", "Cr", "Cr", "Cr", "Cr", "Cr", "Cr", "Cr", "Cr", "Cr", "Cr", "Cr", "Cr", "Cr", "Cr", "Cr", "Cr", "Cr", "Cr", "Cr", "Cr", "Cr", "Cr", "Cr", "Cr", "Cr", "Cr", "Cr", "Cr", "Cr", "Cr", "Cr", "Cr", "Cr", "Cr", "Cr", "Cr", "Cr", "Cr", "Cr", "Cr", "Cr", "Cr", "Cr", "Cr", "Cr", "Cr", "Cr", "Cr", "Cr", "Cr", "Cr", "Cr", "Cr", "Cr", "Cr", "Cr", "Cr", "Cr", "Cr", "Cr", "Cr", "Cr"], "positions_angstrom": [[-6.897, -10.89, 6.013], [-6.897, -7.986, 6.013], [-6.897, -5.082, 6.013], [-6.897, -2.178, 6.013], [-6.897, -13.794, 6.013], [-3.353, -9.439, 5.623], [-3.353, -6.535, 5.623], [-3.353, -3.631, 5.623], [-3.353, -0.727, 5.623], [-3.353, -12.343, 5.623], [-6.223, -9.438, 5.5], [-6.223, -6.534, 5.5], [-6.223, -3.63, 5.5], [-6.223, -0.726, 5.5], [-6.223, -12.342, 5.5], [-0.947, -10.89, 6.26], [-0.947, -7.986, 6.26], [-0.947, -5.082, 6.26], [-0.947, -2.178, 6.26], [-0.947, -13.794, 6.26], [-1.952, -9.438, 6.452], [-1.952, -6.534, 6.452], [-1.952, -3.63, 6.452], [-1.952, -0.726, 6.452], [-1.952, -12.342, 6.452], [-4.714, -9.438, 6.474], [-4.714, -6.534, 6.474], [-4.714, -3.63, 6.474], [-4.714, -0.726, 6.474], [-4.714, -12.342, 6.474], [-5.263, -10.89, 7.446], [-5.263, -7.986, 7.446], [-5.263, -5.082, 7.446], [-5.263, -2.178, 7.446], [-5.263, -13.794, 7.446], [-2.349, -9.438, 8.165], [-2.349, -6.534, 8.165], [-2.349, -3.63, 8.165], [-2.349, -0.726, 8.165], [-2.349, -12.342, 8.165], [-2.426, -10.89, 9.063], [-2.426, -7.986, 9.063], [-2.426, -5.082, 9.063], [-2.426, -2.178, 9.063], [-2.426, -13.794, 9.063], [-5.419, -10.89, 9.233], [-5.419, -7.986, 9.233], [-5.419, -5.082, 9.233], [-5.419, -2.178, 9.233], [-5.419, -13.794, 9.233], [-6.279, -9.438, 9.655], [-6.279, -6.534, 9.655], [-6.279, -3.63, 9.655], [-6.279, -0.726, 9.655], [-6.279, -12.342, 9.655], [-1.037, -10.89, 10.09], [-1.037, -7.986, 10.09], [-1.037, -5.082, 10.09], [-1.037, -2.178, 10.09], [-1.037, -13.794, 10.09], [-3.875, -10.89, 10.01], [-3.875, -7.986, 10.01], [-3.875, -5.082, 10.01], [-3.875, -2.178, 10.01], [-3.875, -13.794, 10.01], [-0.212, -9.438, 10.495], [-0.212, -6.534, 10.495], [-0.212, -3.63, 10.495], [-0.212, -0.726, 10.495], [-0.212, -12.342, 10.495], [-3.632, -10.888, 11.734], [-3.625, -7.991, 11.73], [-3.622, -5.087, 11.727], [-3.623, -2.18, 11.725], [-3.627, -13.79, 11.731], [-7.617, -9.432, 12.222], [-7.61, -6.539, 12.216], [-7.6, -3.632, 12.204], [-7.602, -0.723, 12.207], [-7.614, -12.331, 12.216], [-2.812, -9.44, 12.255], [-2.81, -6.539, 12.247], [-2.808, -3.633, 12.24], [-2.811, -0.727, 12.239], [-2.814, -12.336, 12.25], [-5.206, -10.885, 12.445], [-5.199, -7.987, 12.437], [-5.195, -5.088, 12.434], [-5.195, -2.184, 12.433], [-5.2, -13.794, 12.444], [-6.038, -9.432, 12.887], [-6.03, -6.538, 12.87], [-6.027, -3.636, 12.865], [-6.028, -0.733, 12.871], [-6.038, -12.34, 12.882], [-1.397, -9.444, 13.282], [-1.394, -6.543, 13.265], [-1.385, -3.63, 13.245], [-1.39, -0.723, 13.248], [-1.397, -12.334, 13.272], [-1.411, -10.885, 14.279], [-1.429, -7.99, 14.27], [-1.396, -5.081, 14.224], [-1.384, -2.18, 14.214], [-1.413, -13.796, 14.221], [-6.262, -9.412, 14.599], [-6.243, -6.53, 14.581], [-6.249, -3.641, 14.574], [-6.234, -0.752, 14.582], [-6.258, -12.346, 14.593], [-6.129, -10.88, 15.516], [-6.162, -7.966, 15.528], [-6.17, -5.084, 15.502], [-6.164, -2.201, 15.513], [-6.148, -13.81, 15.499], [-1.349, -10.89, 16.03], [-1.374, -7.977, 16.009], [-1.35, -5.069, 15.957], [-1.336, -2.188, 15.954], [-1.361, -13.803, 15.96], [-2.196, -9.426, 16.63], [-2.179, -6.49, 16.495], [-2.167, -3.617, 16.452], [-2.158, -0.752, 16.452], [-2.18, -12.372, 16.518], [-4.497, -10.891, 16.046], [-4.6, -7.944, 16.283], [-4.615, -5.054, 16.246], [-4.612, -2.208, 16.268], [-4.595, -13.839, 16.257], [0.228, -10.805, 16.732], [0.192, -7.921, 16.727], [0.198, -5.145, 16.704], [0.203, -2.276, 16.699], [0.193, -13.811, 16.636], [-3.964, -9.466, 16.917], [-3.869, -6.486, 16.847], [-3.848, -3.638, 16.842], [-3.846, -0.77, 16.819], [-3.917, -12.334, 16.858], [-4.793, -2.332, 18.646], [-7.279, -4.021, 18.395], [-4.879, -7.468, 18.698], [-9.917, -5.825, 18.707], [-7.21, -9.032, 18.425], [-4.854, -12.055, 18.979], [-9.868, -10.522, 18.778], [-7.357, -13.721, 18.544], [-9.835, -0.795, 18.668], [-4.826, 0.161, 18.744], [-7.36, -1.624, 18.582], [-4.822, -4.939, 18.622], [-9.867, -3.347, 18.676], [-7.251, -6.54, 18.344], [-4.887, -9.772, 19.002], [-9.918, -8.212, 18.78], [-7.255, -11.397, 18.64], [-9.84, -12.86, 18.696], [-6.086, -0.828, 20.549], [-8.566, -2.502, 20.503], [-6.073, -5.68, 20.477], [-11.141, -4.085, 20.53], [-8.524, -7.345, 20.488], [-6.206, -10.557, 20.703], [-11.07, -8.881, 20.643], [-8.606, -12.198, 20.589], [-11.126, -13.776, 20.607], [-11.142, -1.663, 20.529], [-6.048, -3.254, 20.483], [-11.134, -6.492, 20.58], [-8.528, -4.928, 20.481], [-6.14, -8.094, 20.585], [-11.076, -11.336, 20.672], [-8.564, -9.764, 20.545], [-6.142, -12.974, 20.668], [-8.618, -0.073, 20.567], [-4.809, -2.478, 22.528], [-7.34, -4.091, 22.528], [-4.809, -7.318, 22.528], [-9.872, -5.705, 22.528], [-7.34, -8.932, 22.528], [-4.809, -12.158, 22.528], [-9.872, -10.545, 22.528], [-7.34, -13.772, 22.528], [-9.872, -0.865, 22.528], [-4.809, -0.058, 22.528], [-7.34, -1.671, 22.528], [-4.809, -4.898, 22.528], [-9.872, -3.285, 22.528], [-7.34, -6.511, 22.528], [-4.809, -9.738, 22.528], [-9.872, -8.125, 22.528], [-7.34, -11.351, 22.528], [-9.872, -12.965, 22.528], [-6.075, -0.865, 24.611], [-8.606, -2.478, 24.611], [-6.075, -5.705, 24.611], [-11.138, -4.091, 24.611], [-8.606, -7.318, 24.611], [-6.075, -10.545, 24.611], [-11.138, -8.932, 24.611], [-8.606, -12.158, 24.611], [-11.138, -13.772, 24.611], [-11.138, -1.671, 24.611], [-6.075, -3.285, 24.611], [-11.138, -6.511, 24.611], [-8.606, -4.898, 24.611], [-6.075, -8.125, 24.611], [-11.138, -11.351, 24.611], [-8.606, -9.738, 24.611], [-6.075, -12.965, 24.611], [-8.606, -0.058, 24.611]]}, "structure_relaxed_by_DFT": {"cell_angstrom": [[-7.595, 0.0, 0.0], [0.0, -14.52, 0.0], [0.0, 0.0, 30.111]], "elements": ["Si", "Si", "Si", "Si", "Si", "N", "N", "N", "N", "N", "N", "N", "N", "N", "N", "N", "N", "N", "N", "N", "Si", "Si", "Si", "Si", "Si", "Si", "Si", "Si", "Si", "Si", "N", "N", "N", "N", "N", "N", "N", "N", "N", "N", "Si", "Si", "Si", "Si", "Si", "Si", "Si", "Si", "Si", "Si", "N", "N", "N", "N", "N", "N", "N", "N", "N", "N", "N", "N", "N", "N", "N", "Si", "Si", "Si", "Si", "Si", "Si", "Si", "Si", "Si", "Si", "N", "N", "N", "N", "N", "N", "N", "N", "N", "N", "N", "N", "N", "N", "N", "Si", "Si", "Si", "Si", "Si", "Si", "Si", "Si", "Si", "Si", "N", "N", "N", "N", "N", "N", "N", "N", "N", "N", "Si", "Si", "Si", "Si", "Si", "Si", "Si", "Si", "Si", "Si", "N", "N", "N", "N", "N", "N", "N", "N", "N", "N", "N", "N", "N", "N", "N", "Si", "Si", "Si", "Si", "Si", "Cr", "Cr", "Cr", "Cr", "Cr", "Cr", "Cr", "Cr", "Cr", "Cr", "Cr", "Cr", "Cr", "Cr", "Cr", "Cr", "Cr", "Cr", "Cr", "Cr", "Cr", "Cr", "Cr", "Cr", "Cr", "Cr", "Cr", "Cr", "Cr", "Cr", "Cr", "Cr", "Cr", "Cr", "Cr", "Cr", "Cr", "Cr", "Cr", "Cr", "Cr", "Cr", "Cr", "Cr", "Cr", "Cr", "Cr", "Cr", "Cr", "Cr", "Cr", "Cr", "Cr", "Cr", "Cr", "Cr", "Cr", "Cr", "Cr", "Cr", "Cr", "Cr", "Cr", "Cr", "Cr", "Cr", "Cr", "Cr", "Cr", "Cr", "Cr", "Cr"], "positions_angstrom": [[-6.897, -10.89, 6.013], [-6.897, -7.986, 6.013], [-6.897, -5.082, 6.013], [-6.897, -2.178, 6.013], [-6.897, -13.794, 6.013], [-3.353, -9.439, 5.623], [-3.353, -6.535, 5.623], [-3.353, -3.631, 5.623], [-3.353, -0.727, 5.623], [-3.353, -12.343, 5.623], [-6.223, -9.438, 5.5], [-6.223, -6.534, 5.5], [-6.223, -3.63, 5.5], [-6.223, -0.726, 5.5], [-6.223, -12.342, 5.5], [-0.947, -10.89, 6.26], [-0.947, -7.986, 6.26], [-0.947, -5.082, 6.26], [-0.947, -2.178, 6.26], [-0.947, -13.794, 6.26], [-1.952, -9.438, 6.452], [-1.952, -6.534, 6.452], [-1.952, -3.63, 6.452], [-1.952, -0.726, 6.452], [-1.952, -12.342, 6.452], [-4.714, -9.438, 6.474], [-4.714, -6.534, 6.474], [-4.714, -3.63, 6.474], [-4.714, -0.726, 6.474], [-4.714, -12.342, 6.474], [-5.263, -10.89, 7.446], [-5.263, -7.986, 7.446], [-5.263, -5.082, 7.446], [-5.263, -2.178, 7.446], [-5.263, -13.794, 7.446], [-2.349, -9.438, 8.165], [-2.349, -6.534, 8.165], [-2.349, -3.63, 8.165], [-2.349, -0.726, 8.165], [-2.349, -12.342, 8.165], [-2.426, -10.89, 9.063], [-2.426, -7.986, 9.063], [-2.426, -5.082, 9.063], [-2.426, -2.178, 9.063], [-2.426, -13.794, 9.063], [-5.419, -10.89, 9.233], [-5.419, -7.986, 9.233], [-5.419, -5.082, 9.233], [-5.419, -2.178, 9.233], [-5.419, -13.794, 9.233], [-6.279, -9.438, 9.655], [-6.279, -6.534, 9.655], [-6.279, -3.63, 9.655], [-6.279, -0.726, 9.655], [-6.279, -12.342, 9.655], [-1.037, -10.89, 10.09], [-1.037, -7.986, 10.09], [-1.037, -5.082, 10.09], [-1.037, -2.178, 10.09], [-1.037, -13.794, 10.09], [-3.875, -10.89, 10.01], [-3.875, -7.986, 10.01], [-3.875, -5.082, 10.01], [-3.875, -2.178, 10.01], [-3.875, -13.794, 10.01], [-0.212, -9.438, 10.495], [-0.212, -6.534, 10.495], [-0.212, -3.63, 10.495], [-0.212, -0.726, 10.495], [-0.212, -12.342, 10.495], [-3.626, -10.888, 11.736], [-3.624, -7.989, 11.735], [-3.622, -5.083, 11.733], [-3.624, -2.176, 11.732], [-3.626, -13.79, 11.738], [-7.621, -9.437, 12.216], [-7.618, -6.539, 12.204], [-7.613, -3.632, 12.197], [-7.614, -0.724, 12.202], [-7.619, -12.334, 12.214], [-2.807, -9.438, 12.256], [-2.809, -6.536, 12.249], [-2.808, -3.63, 12.243], [-2.809, -0.725, 12.243], [-2.809, -12.336, 12.251], [-5.213, -10.885, 12.402], [-5.212, -7.99, 12.398], [-5.211, -5.085, 12.396], [-5.21, -2.18, 12.399], [-5.212, -13.791, 12.412], [-6.038, -9.439, 12.871], [-6.036, -6.539, 12.847], [-6.036, -3.632, 12.848], [-6.037, -0.728, 12.86], [-6.037, -12.334, 12.872], [-1.392, -9.441, 13.291], [-1.39, -6.536, 13.272], [-1.386, -3.624, 13.262], [-1.389, -0.722, 13.267], [-1.394, -12.335, 13.286], [-1.414, -10.885, 14.287], [-1.412, -7.983, 14.268], [-1.397, -5.078, 14.234], [-1.393, -2.177, 14.236], [-1.413, -13.794, 14.241], [-6.257, -9.433, 14.57], [-6.275, -6.54, 14.538], [-6.29, -3.638, 14.538], [-6.276, -0.74, 14.553], [-6.251, -12.326, 14.569], [-6.106, -10.88, 15.515], [-6.096, -7.975, 15.472], [-6.104, -5.089, 15.44], [-6.127, -2.196, 15.47], [-6.114, -13.799, 15.467], [-1.305, -10.889, 16.046], [-1.307, -7.968, 16.01], [-1.294, -5.068, 15.97], [-1.287, -2.184, 15.983], [-1.312, -13.806, 15.988], [-2.126, -9.411, 16.64], [-2.116, -6.494, 16.554], [-2.115, -3.624, 16.517], [-2.126, -0.753, 16.514], [-2.14, -12.368, 16.564], [-4.472, -10.875, 16.076], [-4.462, -7.95, 16.024], [-4.465, -5.068, 15.957], [-4.486, -2.206, 15.997], [-4.484, -13.823, 16.028], [0.27, -10.813, 16.734], [0.279, -7.936, 16.708], [0.287, -5.142, 16.681], [0.273, -2.281, 16.705], [0.254, -13.803, 16.641], [-3.91, -9.392, 16.855], [-3.883, -6.48, 16.785], [-3.876, -3.644, 16.761], [-3.881, -0.771, 16.756], [-3.907, -12.37, 16.824], [-4.651, -2.391, 18.814], [-7.197, -3.976, 18.381], [-4.687, -7.426, 18.869], [-9.845, -5.819, 18.716], [-7.109, -9.052, 18.45], [-4.687, -12.091, 19.068], [-9.783, -10.545, 18.903], [-7.213, -13.745, 18.607], [-9.788, -0.786, 18.694], [-4.673, 0.073, 18.902], [-7.24, -1.578, 18.653], [-4.653, -4.926, 18.802], [-9.813, -3.307, 18.697], [-7.163, -6.527, 18.308], [-4.69, -9.796, 19.067], [-9.846, -8.231, 18.818], [-7.128, -11.422, 18.698], [-9.772, -12.871, 18.75], [-5.967, -0.841, 20.841], [-8.466, -2.494, 20.766], [-5.993, -5.702, 20.769], [-11.007, -4.122, 20.836], [-8.457, -7.356, 20.761], [-6.022, -10.55, 20.929], [-11.018, -8.949, 20.941], [-8.461, -12.189, 20.85], [-10.978, -13.786, 20.905], [-10.999, -1.684, 20.85], [-5.961, -3.276, 20.795], [-11.019, -6.546, 20.863], [-8.454, -4.93, 20.723], [-6.022, -8.121, 20.84], [-10.978, -11.371, 20.966], [-8.455, -9.767, 20.841], [-5.99, -12.963, 20.919], [-8.482, -0.067, 20.824], [-4.691, -2.492, 22.948], [-7.222, -4.106, 22.948], [-4.691, -7.332, 22.948], [-9.754, -5.719, 22.948], [-7.222, -8.946, 22.948], [-4.691, -12.172, 22.948], [-9.754, -10.559, 22.948], [-7.222, -13.786, 22.948], [-9.754, -0.879, 22.948], [-4.691, -0.072, 22.948], [-7.222, -1.686, 22.948], [-4.691, -4.912, 22.948], [-9.754, -3.299, 22.948], [-7.222, -6.526, 22.948], [-4.691, -9.752, 22.948], [-9.754, -8.139, 22.948], [-7.222, -11.366, 22.948], [-9.754, -12.979, 22.948], [-5.957, -0.879, 25.03], [-8.488, -2.492, 25.03], [-5.957, -5.719, 25.03], [-11.02, -4.106, 25.03], [-8.488, -7.332, 25.03], [-5.957, -10.559, 25.03], [-11.02, -8.946, 25.03], [-8.488, -12.172, 25.03], [-11.02, -13.786, 25.03], [-11.02, -1.686, 25.03], [-5.957, -3.299, 25.03], [-11.02, -6.526, 25.03], [-8.488, -4.912, 25.03], [-5.957, -8.139, 25.03], [-11.02, -11.366, 25.03], [-8.488, -9.752, 25.03], [-5.957, -12.979, 25.03], [-8.488, -0.072, 25.03]]}, "run_times": ["search of a film's placings with PET-MAD (212 atoms): 231 s on 16 vCPUs (AMD EPYC).", "r²SCAN+rVV10 relaxation of a slab in our DFT code (212 atoms): 1,426 s on 60 vCPUs (AMD EPYC).", "r²SCAN+rVV10 relaxation of a slab in our DFT code, 6 runs (72 to 140 atoms): 79 to 1,459 s each on 16 vCPUs (AMD EPYC).", "r²SCAN+rVV10 levels of a slab in our DFT code (212 atoms): 223 s on 60 vCPUs (AMD EPYC)."]}